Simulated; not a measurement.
{"formula": "Lu2Sn2O7", "space_group": "Fd-3m", "property": "dielectric response", "method": {"name": "r²SCAN perturbation theory, at 0 K", "program": "dft", "known_error": "In our tests against measurements, in r²SCAN, electronic permittivities of main-group and closed-shell compounds were typically 4% too high (65 crystals), and static ones from 20 to 40 were 16% off (20, mostly measured at room temperature)."}, "notes": ["The indices and the reflectance, at normal incidence, hold well below the gap and above the vibrations, and the polarisability is by Clausius and Mossotti's relation.", "Tensors have x along a and y in the plane of a and b, and a Born tensor is that of the atom at its site's listed position, with a row for each direction of the field. An element's sites are numbered in the structure's order.", "The listed frequencies are harmonic, at Γ and transverse, with each degenerate set given once. Stability away from Γ wasn't calculated.", "The values leave out spin–orbit coupling.", "The remaining notes are on the crystal's structure and ground state.", "The gap in r²SCAN is typically 20 to 30% too narrow, by our tests."], "structure": {"origin_choice": 2, "cell": {"a": 10.3}, "sites": [["Lu", "16c", 0, 0, 0], ["Sn", "16d", 0.5, 0.5, 0.5], ["O", "8a", 0.125, 0.125, 0.125], ["O", "48f", 0.4098, 0.125, 0.125]], "relaxed_in": "r²SCAN", "starting_structure": "a calculated one from the Materials Project"}, "values": {"static_permittivity": 20.8, "electronic_permittivity": 4.07, "ionic_permittivity": 16.8, "refractive_index": 2.02, "principal_refractive_indices": [2.017, 2.017, 2.017], "birefringence": 0.0, "reflectance_below_the_gap": 0.114, "electronic_polarisability_Å3_per_formula_unit": 16.5, "static_permittivity_tensor": [[20.8, 0, 0], [0, 20.8, 0], [0, 0, 20.8]], "electronic_permittivity_tensor": [[4.07, 0, 0], [0, 4.07, 0], [0, 0, 4.07]], "born_charges_e": [{"site": "Lu", "mean": 3.87, "tensor": [[3.87, 0.03, 0.03], [0.03, 3.87, 0.03], [0.03, 0.03, 3.87]]}, {"site": "Sn", "mean": 4.09, "tensor": [[4.09, -0.23, -0.23], [-0.23, 4.09, -0.23], [-0.23, -0.23, 4.09]]}, {"site": "O1", "mean": -2.57}, {"site": "O2", "mean": -2.22, "tensor": [[-2.15, 0, 0], [0, -2.26, -0.28], [0, -0.28, -2.26]]}], "infrared_active_frequencies_cm-1": [92, 121, 204, 289, 340, 440, 639], "permittivity_that_each_adds": [7.16, 0.33, 4.34, 0.02, 4.02, 0.44, 0.47], "other_optical_frequencies_cm-1": [52, 93, 164, 166, 216, 234, 278, 307, 318, 355, 410, 421, 458, 495, 534, 578, 730, 764], "highest_polar_longitudinal_frequency_cm-1": 708}, "ground_state": {"method": "r²SCAN", "program": "dft", "energy_above_hull_meV_per_atom": 0, "magnetic_order": "none"}, "notes_on_the_results": {"notes": ["Of the 16.8 that the ions add to the mean permittivity, 7.16 comes from the vibration at 92 cm⁻¹ (kinetic energy 47% Lu, 39% Sn and 14% O), 4.34 from that at 204 cm⁻¹ (65% Sn and 31% O) and 4.02 from that at 340 cm⁻¹ (72% O and 24% Sn). The polar vibrations' mean frequency, weighted by what each adds and taken over inverse squares, is 128 cm⁻¹.", "The lowest optical vibration's kinetic energy is 99% Lu, and the highest one's 100% O.", "The structure's symmetry forbids piezoelectricity."]}, "run_times": {"this_property": ["r²SCAN DFPT Γ-point phonons, permittivity and Born charges with their ground state (22 atoms, 4×4×4 k-mesh, 4×4×4 k-mesh for the field's response in a reduced basis): 8.3 min on 16 vCPUs (AMD EPYC)."]}}